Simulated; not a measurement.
{"formula": "K2Tl2Te2Se", "space_group": "C2/m", "property": "band gap", "method": {"name": "HSE06, without phonons or spin–orbit coupling, but for the values that name the coupling", "program": "dft", "known_error": "In our tests HSE06 closed several narrow gaps, of up to 0.3 eV, and an optical one of 0.75 eV. A zero can also be false where the real crystal has a lower symmetry."}, "notes": ["The calculation keeps the crystal's symmetry, so it could miss a gap that needs orbitals or charges to order, or atoms to pair."], "caution": "The crystal's structure or ground state is in some doubt; see the notes after the results.", "values": {"band_gap_eV": 0.0, "band_gap_with_spin_orbit_eV": 0.0}, "structure": {"cell": {"a": 15.576, "b": 4.558, "c": 8.595, "beta": 120.54}, "sites": [["K", "4i", 0.4665, 0, 0.2361], ["Tl", "4i", 0.1947, 0, 0.2803], ["Te", "4i", 0.157, 0, 0.6142], ["Se", "2a", 0, 0, 0]], "relaxed_in": "r²SCAN+rVV10", "starting_structure": "a calculated one from the Alexandria database"}, "ground_state": {"method": "r²SCAN+rVV10", "program": "dft", "energy_above_hull_meV_per_atom": 59, "band_gap_eV": 0.0, "band_gap_with_spin_orbit_eV": 0.0, "magnetic_order": "none"}, "notes_on_the_results": {"notes": ["The valence and conduction bands overlap, by at least 0.03 eV.", "When HSE06 is made self-consistent with spin–orbit coupling, any gap is still under 0.05 eV.", "The remaining notes are on the crystal's structure and ground state.", "The ground state's bands, in r²SCAN+rVV10, touch or overlap only slightly, and that functional can close a real gap.", "Spin–orbit coupling takes the ground state's density of states at the Fermi level from 0.03 to 0.01 per eV per atom."]}, "run_times": {"this_property": ["HSE06 single point with band energies (7 atoms, 72 k-points, bands at 6 k-points): 18 s on 16 vCPUs (Intel Xeon).", "HSE06+SOC single point with band energies (7 atoms, 72 k-points, bands at 2 k-points): 87 s on 32 vCPUs (AMD EPYC).", "Together these used 51 vCPU-minutes."]}}